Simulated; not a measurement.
{"conductor": "Al3Sc (L12)", "fault": "a fault with a vector of about [0.32 -0.5 0.18], which began as the Al-rich antiphase boundary on (1 0 1), with the vector 1/2[1 -1 0]", "series": ["Planar faults in Al3Sc (L12)"], "method_of_the_energies": "Plane-wave PAW DFT in our DFT code, at 0 K, without vibrations or spin–orbit coupling. The periodic cell has 60 atoms, and two faults about 22 Å apart, which an inversion makes alike. r²SCAN relaxed its atoms (to 0.015 eV/Å, on a coarser mesh, and without the program's test for saddles) and its third vector. The energies are single points on a mesh of 512 k-points in the whole zone, in 2 layers along the normal, with a Gaussian smearing of 0.15 eV extrapolated to none, and with the search for lower electronic states on. Those in PBEsol and RPBE are on r²SCAN's structures, scaled evenly to each method's own bulk volume. The plane waves fade out smoothly around 450 eV in r²SCAN, 450 eV in PBEsol and 450 eV in RPBE. The fault's energy is the excess over the perfect crystal, on the same k-points in the plane, so that much of their error cancels. This fault is off the crystal's composition, so its energy depends on the chemical potential of Al. It's given at that of elemental Al, the highest possible, at which the compound needn't be stable. It rises by 1.36 J/m² for each eV by which that potential is lower.", "method_of_the_resistance": "Landauer transmission at zero bias between two semi-infinite perfect crystals, from plane-wave PAW DFT in our DFT code, in r²SCAN, PBEsol and LAK (the meta-GGA of Lebeda, Aschebrock and Kümmel), all on one structure. The junction's potential comes from a slab of 72 atoms, with about 15 Å or more of each crystal, k-points that span 38 Å or more, a Gaussian smearing of 0.1 eV and no search for lower electronic states. The program then solved that slab again with Fermi–Dirac occupations at 300 K, on k-points that it chose for an error of 2% in the resistance (352 inequivalent ones in r²SCAN, where the table of runs counts the first run's). Each crystal's potential comes from a bulk run of its own. The plane waves fade out smoothly around 330 eV in r²SCAN, 300 eV in PBEsol and 570 eV in LAK. The conductance per area, G, is averaged over the electrons' energies at 300 K, with the atoms at rest, and is summed over 1,189 inequivalent k-points in r²SCAN, which the program refined. With G₁ and G₂ the perfect crystals' ballistic conductances, the specific resistance is 1/G − (1/G₁ + 1/G₂)/2, a formula that takes the arriving electrons' directions to be randomised. 1 fΩ m² is 10⁻¹⁵ Ω m². The junction is one fault of the periodic cell, cut midway to the next on each side, and not relaxed again.", "structure_found_by": "The crystal above a plane was moved by the vector, which has a part along the normal, so that atomic layers are missing or doubled there. The plane's place was chosen to leave it Al-rich. r²SCAN relaxed that from a shaken start, in its smallest repeat. So it's the sharp fault, with no search for a wider or rebuilt one.", "tests": "For four faults in Cu, Ru and NiAl, a cell about 1.5 times as long, on finer meshes, changed the energy by under 1% and the resistance by under 3%. On 15 ordered grain boundaries in 11 conductors, 25 Å of each crystal in the slab changed the resistance by at most 0.5%. As a second code, SIESTA with TBtrans repeated 21 of our smaller general boundaries and faults in PBEsol, on the same structures and by the same formula. Of those, 9 had guests, and all were drawn at random. Our DFT code's whole resistance differed from SIESTA's by a median 0.9%, and by at most 19%.", "lab_check": "We found no usable measurement of the resistance of a boundary or fault in such a compound. On elemental metals' clean boundaries this method missed its lab check, as in earlier studies, since real polycrystals resisted up to several times as much. These energies haven't been compared with measurements.", "geometry": {"r²SCAN_lattice_constants_A": [4.087, 4.087, 4.087], "further_slide_as_it_relaxed_A": 1.0, "Al_atoms_beyond_the_formula's_per_nm2": 8.5}, "doubts": ["Some of these results are doubtful; see the notes after them."], "energy_at_the_chemical_potential_of_elemental_Al_J_m2": {"r²SCAN": 0.46, "PBEsol": 0.425, "RPBE": 0.365}, "resistance": {"r²SCAN": {"specific_resistance_fOhm_m2": 0.755, "conductance_per_fOhm_m2": 0.3998, "perfect_crystal's_ballistic_conductance_per_fOhm_m2": 0.573, "percent_of_channels_reflected": 30.2, "program's_estimate_of_the_k_sum's_error_in_the_conductance_percent": 1.0}, "PBEsol": {"specific_resistance_fOhm_m2": 0.753, "conductance_per_fOhm_m2": 0.4012, "perfect_crystal's_ballistic_conductance_per_fOhm_m2": 0.575, "percent_of_channels_reflected": 30.2, "program's_estimate_of_the_k_sum's_error_in_the_conductance_percent": 1.1}, "LAK": {"specific_resistance_fOhm_m2": 0.751, "conductance_per_fOhm_m2": 0.3996, "perfect_crystal's_ballistic_conductance_per_fOhm_m2": 0.571, "percent_of_channels_reflected": 30.0, "program's_estimate_of_the_k_sum's_error_in_the_conductance_percent": 1.0}}, "its_range_across_methods_as_percent_of_their_mean": 0.5, "resistivity_that_one_such_fault_across_a_line_every_10_nm_would_add_uOhm_cm": {"r²SCAN": 7.55, "PBEsol": 7.53, "LAK": 7.51}, "copper_by_the_same_methods": {"of": "the mean of six asymmetric high-angle grain boundaries", "specific_resistance_fOhm_m2": {"r²SCAN": 0.185, "PBEsol": 0.184, "LAK": 0.19}, "this_one's_over_that": {"r²SCAN": 4.1, "PBEsol": 4.1, "LAK": 4.0}}, "the_fault": {"about": "In r²SCAN, against the perfect crystal with as many atoms, so that the excess volume and the changes in pairs include the change of composition. An atom is disturbed if its dozen or so nearest neighbours lie, as a root mean square, over 0.29 Å from their places on either side, where one of the wrong element counts as missing.", "repeat's_area_A2": 23.6, "excess_volume_A3_per_A2": 0.06, "disturbed_atoms_per_nm2": 25.4, "thickness_of_their_layer_A": 4.3, "change_in_pairs_within_3.49_A_per_nm2": {"Al–Al": 25.4, "Al–Sc": -25.4, "Sc–Sc": 0.0}, "shortest_distances_A": {"Al–Al": {"here": 2.6, "in_the_bulk": 2.89}, "Al–Sc": {"here": 2.85, "in_the_bulk": 2.89}, "Sc–Sc": {"here": 4.08, "in_the_bulk": 4.09}}, "roomiest_hole's_distance_to_its_atoms_A": {"here": 2.04, "in_the_bulk": 2.04}}, "structure": {"repeat_in_the_plane_A": [[4.0866, 0.0, 0.0], [0.0, 5.7793, 0.0]], "lower_crystal": {"fills_the_heights_below_A": -0.722, "vectors_A": [[-4.0866, 0.0, 0.0], [0.0, -5.7793, 0.0], [0.0, 2.8896, 2.8897]], "atoms_A": [["Sc", 0.0, 2.89, -2.89], ["Al", -2.043, 1.445, -1.445], ["Al", 0.0, 2.89, 0.0], ["Al", -2.043, 4.334, -1.445]]}, "atoms_between_A": [["Al", 0.0, 2.89, 0.0], ["Sc", 0.0, 0.0, 0.0], ["Al", 2.043, 4.333, 1.446], ["Al", 2.043, 1.444, 1.447], ["Sc", 0.0, 2.889, 2.888], ["Al", 0.0, -0.002, 2.894], ["Al", 2.043, 1.446, 4.345], ["Al", 2.043, 4.327, 4.345], ["Sc", 0.0, 5.772, 5.79], ["Al", 0.0, 2.881, 5.792], ["Al", 2.043, 4.337, 7.241], ["Al", 2.043, 1.43, 7.249], ["Sc", -0.001, 2.889, 8.706], ["Al", -0.001, -0.006, 8.72], ["Al", 2.043, 4.313, 10.097], ["Al", 2.042, 1.314, 10.111], ["Al", -0.001, 2.008, 11.624], ["Al", 0.0, 4.788, 11.637], ["Al", 2.043, 3.328, 13.015], ["Sc", 2.043, 0.433, 13.029], ["Al", -0.001, 1.892, 14.486], ["Al", -0.001, 4.764, 14.493], ["Al", 2.043, 0.442, 15.943], ["Sc", 2.043, 3.33, 15.945], ["Al", -0.001, 1.877, 17.39], ["Al", -0.001, 4.774, 17.39], ["Al", 2.042, 3.324, 18.841], ["Sc", 2.042, 0.433, 18.847], ["Al", -0.001, 1.878, 20.288], ["Al", -0.001, 4.768, 20.289], ["Al", 2.042, 0.432, 21.735], ["Sc", 2.042, 3.322, 21.735]], "upper_crystal": {"fills_the_heights_above_A": 22.457, "vectors_A": [[-4.0866, 0.0, 0.0], [0.0, -5.7793, 0.0], [0.0, 2.8896, 2.8897]], "atoms_A": [["Sc", 2.042, 0.432, 18.845], ["Al", -0.001, -1.013, 20.29], ["Al", 2.042, 0.432, 21.735], ["Al", -0.001, 1.877, 20.29]]}}, "notes_on_the_results": {"doubts": ["Its two sides slid by a further 1.0 Å, so its vector is now about [0.32 -0.5 0.18] in the conventional cell's three vectors, and its values aren't those of the ideal antiphase boundary."]}, "run_times": ["r²SCAN relaxation of the bulk, in our DFT code, 2 runs (1 to 4 atoms): 5 to 6 s each on 16 vCPUs (AMD EPYC).", "r²SCAN relaxation of the faulted cell, in our DFT code (60 atoms): 15 s on one H200.", "r²SCAN single points of the grains' perfect crystals, in our DFT code, 2 runs (4 atoms): 8 to 15 s each on one H200.", "r²SCAN single point of the bicrystal, in our DFT code (60 atoms): 38 s on one H100.", "PBEsol relaxation of the bulk, in our DFT code, 2 runs (1 to 4 atoms): 5 to 6 s each on 16 vCPUs (AMD EPYC).", "PBEsol single point of the bicrystal, in our DFT code (60 atoms): 24 s on one H200.", "PBEsol single points of the grains' perfect crystals, in our DFT code (4 atoms): 18 s on one H200.", "RPBE relaxation of the bulk, in our DFT code, 2 runs (1 to 4 atoms): 6 s each on 16 vCPUs (AMD EPYC).", "RPBE single point of the bicrystal, in our DFT code (60 atoms): 21 s on one H200.", "RPBE single points of the grains' perfect crystals, in our DFT code (4 atoms): 18 s on one H100.", "r²SCAN single point of elemental Al, in our DFT code (1 atoms): 7 s on one H200.", "PBEsol single point of elemental Al, in our DFT code (1 atoms): 6 s on 16 vCPUs (AMD EPYC).", "RPBE single point of elemental Al, in our DFT code (1 atoms): 6 s on 16 vCPUs (AMD EPYC).", "r²SCAN transmission in our DFT code (72 atoms): 76 s on one H200.", "PBEsol transmission in our DFT code (72 atoms): 150 s on one H200.", "LAK transmission in our DFT code (72 atoms): 132 s on one H200."]}